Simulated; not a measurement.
{"formula": "CoBr2", "space_group": "P-3m1", "property": "the electronic and static permittivities, Born charges and optical vibrations at Γ", "method": {"name": "the dielectric response, starting from the crystal as relaxed in PBE0", "program": "our DFT code", "run_in": "PBE0", "as_run": ["Our DFT code calculated the response to a field and the vibrations at Γ by perturbation theory in PBE0, for the relaxed crystal, in its magnetic order. The force constants come from a coarser k-mesh than usual, on which soft polar vibrations come out too soft."], "by_quantity": ["birefringence: PBE0, of the electrons alone, at long wavelengths; in size", "refractive index: PBE0, of the electrons alone, at long wavelengths"], "in_general": "Perturbation theory gives the electronic permittivity and, except in most magnets, the Born charges. Where it can't take the ground state's functional, another stands in. Harmonic vibrations give the ions' part. Against measurements, r²SCAN's electronic permittivity was typically 5% off (HSE06's 2%), at worst 31% high or 66% low, and the top frequency 3%. Across 120 crystals, r²SCAN's static permittivity was typically 4% off below 20, and 21% above. Our DFT code gives the electrons' response and force constants. A repeat uses VASP. Our own scripts take slopes where runs give only forces or Berry phases, impose symmetry and sum rules, find the modes, and apply Gonze and Lee's formulas."}, "notes": ["Our DFT code calculated the response to a field and the vibrations at Γ by perturbation theory in PBE0, for the relaxed crystal, in its magnetic order. The force constants come from a coarser k-mesh than usual, on which soft polar vibrations come out too soft."], "structure": {"cell": {"a": 3.77, "c": 6.962}, "sites": [["Co", "1a", 0, 0, 0], ["Br", "2d", "1/3", "2/3", 0.2049]], "relaxed_in": "PBE0", "starting_structure": "a calculated one from the Materials Project"}, "values": {"electronic_permittivity": 3.44, "static_permittivity": 5.4, "refractive_index": 1.854, "birefringence": 0.32, "lowest_optical_vibration_at_Γ_in_cm⁻¹": 95, "highest_vibration_at_Γ_without_the_longitudinal_shift_in_cm⁻¹": 205, "highest_vibration_at_Γ_with_the_longitudinal_shift_in_cm⁻¹": 220}, "notes_on_the_results": {"notes": ["Electronic permittivity ε∞, with the ions held: 3.82 in the plane of a and b and 2.67 along c, with a mean of 3.44. Well below the gap and above the vibrations, the mean gives a refractive index of 1.854, and the birefringence is 0.320, with the lower index for a field along c.", "Born charges in e, as means over directions: Co +1.96 (principal values +1.05, +2.42 and +2.42), Br −0.98 (principal values −1.21, −1.21 and −0.52).", "Static permittivity, with the ions free and the cell held: 6.60 in the plane of a and b and 3.02 along c, with a mean of 5.41. Of the 1.97 that the ions add to the mean, 1.86 comes from the vibration at 167 cm⁻¹ (kinetic energy 73% Co and 27% Br). The polar vibrations' mean frequency, weighted by what each adds and taken over inverse squares, is 169 cm⁻¹.", "Optical vibrations at Γ, without the longitudinal shift, in cm⁻¹: 95 (×2), 152, 167* (×2), 205*. Those marked * are infrared-active. The lowest one's kinetic energy is 100% Br, and the highest one's 73% Co and 27% Br. With the field that a long polar wave brings, the highest frequency in any direction is 220 cm⁻¹."]}, "run_times": {"this_calculation": ["Our DFT code, PBE0 DFPT Γ-point phonons with their ground state (6 atoms, 36 k-points, spin-polarised): 8.1 min on 32 vCPUs (AMD EPYC).", "Our DFT code, PBE0 single point (6 atoms, 36 k-points, spin-polarised): 26 s on 16 vCPUs (Intel Xeon).", "Our DFT code, PBE0 DFPT permittivity and Born charges with their ground state (6 atoms, 36 k-points, spin-polarised): 2.5 min on 32 vCPUs (AMD EPYC).", "Together these used 5.8 vCPU-hours."]}}